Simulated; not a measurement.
{"series": "Loss of F from HfFₙ(OH)₄₋ₙ as a radical, in the gas", "what_changes": "the number of F ligands, n", "about": "These values are gathered from the members' own records, and the series may have further members that aren't given here. A pair of members is compared in the methods that have both. The methods disagree on it if two put it in opposite orders, each by more than any stated margin, and it's otherwise too close to tell if one is within that margin. Signs are counted likewise. A percentage is null where the mean size is within the margin. Agreement between methods doesn't show that they're right.", "quantities": [{"quantity": "the reaction's enthalpy at 298 K, in kJ/mol", "methods_and_checks": ["Single points, in Gaussian bases, on PBE0-D3(BJ) structures, with shared vibrational and spin–orbit terms. CCSD(T) is in a triple-zeta basis, with MP2's correction to quadruple zeta. A member may never have been made. The check that follows covers only the members that are marked as within it. On 30 measured transition metals' bond enthalpies (nearly all to F, Cl or methyl, and none of them to Zr or Hf), ωB97M-V is off by a mean of 18 kJ/mol (4.8%), and passes the marks that were set beforehand."], "members": [{"member": "HfF(OH)3", "ωB97M-V": 664.9, "PBE0-D3(BJ)": 646.9, "r²SCAN-D4": 659.0, "ωB97M(2)": 658.1, "CCSD(T)": 669.3}, {"member": "HfF2(OH)2", "ωB97M-V": 665.8, "PBE0-D3(BJ)": 648.2, "r²SCAN-D4": 660.8, "ωB97M(2)": 659.5, "CCSD(T)": 671.9}, {"member": "HfF3(OH)", "ωB97M-V": 666.1, "PBE0-D3(BJ)": 649.0, "r²SCAN-D4": 662.0, "ωB97M(2)": 660.5, "CCSD(T)": 673.6}, {"member": "HfF4", "ωB97M-V": 665.3, "PBE0-D3(BJ)": 648.9, "r²SCAN-D4": 662.4, "ωB97M(2)": 660.6, "CCSD(T)": 674.3}], "agreement": {"margin": 4.0, "all methods": {"on_each_member's_sign": {"agree": 4, "disagree": 0}, "on_each_pair's_order": {"agree": 0, "disagree": 0, "too_close_to_tell": 6}}, "PBE0-D3(BJ) against ωB97M-V": {"on_each_member's_sign": {"agree": 4, "disagree": 0}, "on_each_pair's_order": {"agree": 0, "disagree": 0, "too_close_to_tell": 6}, "mean_difference": -17.3, "mean_absolute_difference_as_percent_of_the_mean_size": 2.6, "mean_absolute_difference_in_changes_between_members_as_percent_of_their_mean_size": null}, "r²SCAN-D4 against ωB97M-V": {"on_each_member's_sign": {"agree": 4, "disagree": 0}, "on_each_pair's_order": {"agree": 0, "disagree": 0, "too_close_to_tell": 6}, "mean_difference": -4.47, "mean_absolute_difference_as_percent_of_the_mean_size": 0.7, "mean_absolute_difference_in_changes_between_members_as_percent_of_their_mean_size": null}, "ωB97M(2) against ωB97M-V": {"on_each_member's_sign": {"agree": 4, "disagree": 0}, "on_each_pair's_order": {"agree": 0, "disagree": 0, "too_close_to_tell": 6}, "mean_difference": -5.85, "mean_absolute_difference_as_percent_of_the_mean_size": 0.9, "mean_absolute_difference_in_changes_between_members_as_percent_of_their_mean_size": null}, "CCSD(T) against ωB97M-V": {"on_each_member's_sign": {"agree": 4, "disagree": 0}, "on_each_pair's_order": {"agree": 0, "disagree": 0, "too_close_to_tell": 6}, "mean_difference": 6.75, "mean_absolute_difference_as_percent_of_the_mean_size": 1.0, "mean_absolute_difference_in_changes_between_members_as_percent_of_their_mean_size": null}}}, {"quantity": "the length of the bond that breaks, in Å", "methods_and_checks": ["Relaxed in PBE0-D3(BJ), in the DFT code. On 33 measured gas-phase bond lengths, PBE0-D3(BJ) is off by a mean of 0.009 Å (0.5%), and passes the marks that were set beforehand."], "members": [{"member": "HfF(OH)3", "PBE0-D3(BJ)": 1.912}, {"member": "HfF2(OH)2", "PBE0-D3(BJ)": 1.904}, {"member": "HfF3(OH)", "PBE0-D3(BJ)": 1.896}, {"member": "HfF4", "PBE0-D3(BJ)": 1.887}]}]}